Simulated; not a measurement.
{"material": "Hf0.5Zr0.5O2 with Er on 6.25% of the cation sites and compensating vacancies on 1.56% of the O sites, as a (001) film at +2% biaxial strain", "series": ["Hf0.5Zr0.5O2 with 2 X on cation sites and 1 anion vacancy, in a cell of 32 formula units, as a (001) film at +2% strain: the element X changes", "Hf0.5Zr0.5O2 with 2 Er on cation sites and 1 anion vacancy, in a cell of 32 formula units, as a (001) film: the strain changes", "Fluorite oxides with 2 Er on cation sites and 1 anion vacancy, in a cell of 32 formula units, as a (001) film at +2% strain: the host changes"], "method": "Plane-wave PAW DFT in our DFT code, with static nuclei, in a neutral periodic cell of 32 formula units, Hf15Zr15Er2O63. Structures were searched with the learned potential PET-MAD, which also proposed the steps, and relaxed on r²SCAN+rVV10's forces at the k-point (¼, ¼, ¼). Values in r²SCAN, PBEsol and LDA are each relaxed again in that functional, on its own lattice, and HSE06's are single points on the r²SCAN+rVV10 structures. Energies, gaps and charges are taken on four k-points that include Γ, after a search for lower electronic states, which also tries spin in the main method, and in the others if the gap is narrow. A gap is between the last filled and the first empty level there, a defect's included. The smooth cutoff is centred at 570 eV, or 510 eV in HSE06. The film is a bulk cell with no surfaces, whose plane is held at this strain from the same composition's stress-free polar phase (positive is tensile). It can stretch and shear out of that plane. The polar phase's long axis is a, its polar and spacer layers alternate along b, and its polar axis is c. Space groups are those of the pure oxides. Each phase was tested for a plateau by relaxing its atoms further, towards 0.001 eV/Å, and then its cell if they moved, and any fall of over 0.5 meV per formula unit was kept. The cations are in one fixed quasi-random arrangement. The 4f shell of Er is held in the core. Coordinations are Hoppe's effective ones, with their weighted bond lengths. PET-MAD tried each compensating vacancy or guest anion on each site in turn, separately in each stress-free phase. The search for the tetragonal phase leans against forms in which Hf and Zr lose their eighth bond, and of two searches for a sevenfold phase, one that keeps it whole is preferred to one that half collapses. Each rival phase is clamped to the same plane, in the lowest of the orientations that fit it best. The polar phase has the film's named orientation, and is listed again in its own lowest one, which is the fair match for its rivals. Lattices are in the first one's axes. The orientations that are tried follow the pure phase's shape and symmetry, so with dopants or vacancies an untried one can lie lower. The other methods keep the main one's orientations, which needn't be their lowest, as the functionals differ in how far they favour a denser one. A phase that wasn't found may last in an orientation that fits less well. Two cells' levels are lined up by the mean electrostatic potential at their O atoms. There is no vibrational, surface or interface energy.", "known_errors": ["The checks against measurements give mean differences, for r²SCAN+rVV10 unless another method is named. Our marks were set beforehand. A value's is in brackets, and changes between compositions or stresses have to be within 50% of their size, with 80% going the right way.", "The polar phase's lattice constants, against measured ones of HfO2 with Ce, Y or Zr and of ZrO2: 0.6% off on 16 values (mark 1%). This met our marks.", "The HSE06 gap, against a film of Hf0.5Zr0.5O2: 6% too high on 1 value (mark 10%). This met our marks.", "The tetragonal phase's energy over the monoclinic's at 0 K, against the heats of that change in hot HfO2 and ZrO2: 28% too high on 2 values (mark 30%); the change is 98% off. This missed our marks.", "Whether the dopants with which one lab found a high remanent polarisation (Y, La, Sr, Ba, Nd, Sm and Er) favour polar over monoclinic HfO2, at 6.25%, more than those with a low one (Al, Ga, In, Mg, Co and Ni): 42 of 42 pairs go the right way. This met our marks. The order within either group wasn't tested.", "Which way HfO2's phases move with more Y, Sr, Ba, Mg or Ce, against experiment: 5 of 6 go the right way. This met our marks. The wrong one is Mg's.", "Other dopants weren't checked, nor the effects of vacancies or strain.", "VASP's r²SCAN+rVV10 differs by 6% on 23 energies (of 36 meV per formula unit on average).", "In undoped crystals, on 33 energies (of 47 meV per formula unit on average), the differences from the RPA are 6% for r²SCAN+rVV10, 33% for r²SCAN, 13% for PBEsol, 35% for LDA and 50% for HSE06.", "A doped cell's stress-free phases are searched twice, the second time harder. So a lower form may remain.", "Another quasi-random arrangement of the dopants changed 84 energies between phases by 24% on average, and 28 meV per formula unit at most."], "doubts": ["Some of these results are doubtful; see the notes after them."], "energy_over_the_polar_phase_meV_per_formula_unit": {"monoclinic (P2₁/c)": {"r²SCAN+rVV10": -62.0, "r²SCAN": -79.0, "PBEsol": -78.4, "LDA": -66.7, "HSE06": -88.6, "methods_agree_on_the_sign": "yes"}, "antipolar orthorhombic (Pbca)": {"r²SCAN+rVV10": -23.1, "r²SCAN": -16.7, "PBEsol": -20.0, "LDA": -24.1, "HSE06": -12.1, "methods_agree_on_the_sign": "yes"}, "tetragonal (P4₂/nmc)": {"r²SCAN+rVV10": -14.7, "r²SCAN": -32.1, "HSE06": -40.9, "methods_agree_on_the_sign": "yes among these, but there is no value in PBEsol and LDA"}, "best-oriented polar": {"r²SCAN+rVV10": -14.7, "r²SCAN": -14.5, "PBEsol": -13.6, "LDA": -13.4, "HSE06": -13.4, "methods_agree_on_the_sign": "yes"}}, "lowest_of_these": {"r²SCAN+rVV10": "monoclinic", "r²SCAN": "monoclinic", "PBEsol": "monoclinic", "LDA": "monoclinic", "HSE06": "monoclinic"}, "changes": {"from": "Hf0.5Zr0.5O2 with Er on 6.25% of the cation sites and compensating vacancies on 1.56% of the O sites, as a (001) film at 0% biaxial strain", "the monoclinic (P2₁/c) phase's energy over that of the polar phase in the film's named orientation, in meV per formula unit": {"r²SCAN+rVV10": -40.3, "r²SCAN": -42.4, "PBEsol": -39.8, "LDA": -40.2, "HSE06": -43.4, "methods_agree_on_the_sign": "yes"}, "the antipolar orthorhombic (Pbca) phase's energy over that of the polar phase in the film's named orientation, in meV per formula unit": {"r²SCAN+rVV10": -11.7, "r²SCAN": -8.9, "PBEsol": -11.2, "LDA": -13.4, "HSE06": -6.1, "methods_agree_on_the_sign": "yes"}, "the tetragonal (P4₂/nmc) phase's energy over that of the polar phase in the film's named orientation, in meV per formula unit": {"r²SCAN+rVV10": -43.5, "r²SCAN": -62.3, "HSE06": -69.7, "methods_agree_on_the_sign": "yes among these, but there is no value in PBEsol and LDA", "note": "In the other case the tetragonal cell has lost many of its eighth bonds."}, "the best-oriented polar phase's energy over that of the polar phase in the film's named orientation, in meV per formula unit": {"r²SCAN+rVV10": -14.7, "r²SCAN": -14.5, "PBEsol": -13.6, "LDA": -13.4, "HSE06": -13.4, "methods_agree_on_the_sign": "yes"}, "the polar phase's gap, in eV": {"r²SCAN+rVV10": -0.02, "r²SCAN": -0.01, "PBEsol": -0.01, "LDA": -0.01, "HSE06": -0.02, "methods_agree_on_the_sign": "too close to tell"}, "the polar phase's last filled and first empty levels, in eV": {"HSE06": [-0.03, -0.05]}}, "phases": {"polar orthorhombic (Pca2₁)": {"search": "PET-MAD relaxed 17 starts, of which 17 kept this phase, and r²SCAN+rVV10 refined 1.", "r²SCAN+rVV10": {"a_b_c_A": [5.366, 5.156, 5.03], "angles_deg": [89.7, 90.0, 90.0], "volume_per_cation_site_A3": 34.79, "by_element": {"Er": {"coordination": 6.3, "bond_A": 2.266, "bader_charge_e": 2.21}, "Hf": {"coordination": 6.6, "bond_A": 2.143, "bader_charge_e": 2.73}, "Zr": {"coordination": 6.5, "bond_A": 2.152, "bader_charge_e": 2.69}, "O": {"coordination": 3.3, "bond_A": 2.152, "bader_charge_e": -1.36}}, "mean_anion_shifts_from_fluorite_A": {"tetragonal_along_a": 0.368, "polar_along_c": 0.252, "antipolar_along_c": 0.256}, "mean_stress_in_the_plane_GPa": 8.1, "rms_shift_from_the_pure_phase_A": 0.1}, "r²SCAN": {"a_b_c_A": [5.382, 5.167, 5.049], "angles_deg": [89.6, 90.0, 90.0]}, "PBEsol": {"a_b_c_A": [5.357, 5.15, 5.021], "angles_deg": [89.7, 90.0, 90.0]}, "LDA": {"a_b_c_A": [5.31, 5.111, 4.973], "angles_deg": [89.7, 90.0, 90.0]}, "gap_eV": {"r²SCAN+rVV10": 3.76, "r²SCAN": 3.85, "PBEsol": 3.38, "LDA": 3.34, "HSE06": 4.88}, "lowest_sites_found": [{"what": "anion vacancy", "bonded_sites": ["Er", "Hf", "Zr"], "nearest_dopant_A": 2.1}]}, "monoclinic (P2₁/c)": {"search": "PET-MAD relaxed 20 starts, of which 20 kept this phase, and r²SCAN+rVV10 refined 2.", "r²SCAN+rVV10": {"a_b_c_A": [5.366, 5.156, 5.16], "angles_deg": [90.2, 99.5, 90.0], "volume_per_cation_site_A3": 35.2, "by_element": {"Er": {"coordination": 6.8, "bond_A": 2.259, "bader_charge_e": 2.21}, "Hf": {"coordination": 6.6, "bond_A": 2.122, "bader_charge_e": 2.72}, "Zr": {"coordination": 6.6, "bond_A": 2.136, "bader_charge_e": 2.68}, "O": {"coordination": 3.4, "bond_A": 2.136, "bader_charge_e": -1.35}}, "mean_stress_in_the_plane_GPa": 0.0}, "r²SCAN": {"a_b_c_A": [5.382, 5.167, 5.173], "angles_deg": [90.2, 99.5, 90.0]}, "PBEsol": {"a_b_c_A": [5.357, 5.15, 5.157], "angles_deg": [90.2, 99.8, 90.0]}, "LDA": {"a_b_c_A": [5.31, 5.111, 5.115], "angles_deg": [90.2, 99.8, 90.0]}, "gap_eV": {"r²SCAN+rVV10": 4.09, "r²SCAN": 4.16, "PBEsol": 3.66, "LDA": 3.59, "HSE06": 5.2}, "last_filled_and_first_empty_levels'_shifts_from_the_polar_phase_eV": {"HSE06": [0.1, 0.42]}, "lowest_sites_found": [{"what": "anion vacancy", "bonded_sites": ["Hf", "Hf", "Zr"], "nearest_dopant_A": 3.6}]}, "antipolar orthorhombic (Pbca)": {"search": "PET-MAD relaxed 18 starts, of which 18 kept this phase, and r²SCAN+rVV10 refined 1.", "r²SCAN+rVV10": {"a_b_c_A": [5.366, 5.156, 4.953], "angles_deg": [90.0, 90.3, 90.0], "volume_per_cation_site_A3": 34.25, "by_element": {"Er": {"coordination": 6.4, "bond_A": 2.262, "bader_charge_e": 2.2}, "Hf": {"coordination": 6.8, "bond_A": 2.145, "bader_charge_e": 2.73}, "Zr": {"coordination": 6.7, "bond_A": 2.158, "bader_charge_e": 2.69}, "O": {"coordination": 3.4, "bond_A": 2.154, "bader_charge_e": -1.36}}, "mean_stress_in_the_plane_GPa": 6.8}, "r²SCAN": {"a_b_c_A": [5.382, 5.167, 4.968], "angles_deg": [90.0, 90.3, 90.0]}, "PBEsol": {"a_b_c_A": [5.357, 5.15, 4.946], "angles_deg": [90.0, 90.3, 90.0]}, "LDA": {"a_b_c_A": [5.31, 5.111, 4.905], "angles_deg": [90.0, 90.3, 90.0]}, "gap_eV": {"r²SCAN+rVV10": 3.95, "r²SCAN": 4.05, "PBEsol": 3.54, "LDA": 3.48, "HSE06": 5.08}, "last_filled_and_first_empty_levels'_shifts_from_the_polar_phase_eV": {"HSE06": [-0.08, 0.12]}, "lowest_sites_found": [{"what": "anion vacancy", "bonded_sites": ["Er", "Hf", "Zr"], "nearest_dopant_A": 2.0}]}, "tetragonal (P4₂/nmc)": {"search": "PET-MAD relaxed 25 starts, of which 25 kept this phase, and r²SCAN+rVV10 refined 1.", "r²SCAN+rVV10": {"a_b_c_A": [5.366, 5.156, 5.15], "angles_deg": [90.1, 81.1, 90.0], "volume_per_cation_site_A3": 35.19, "by_element": {"Er": {"coordination": 6.7, "bond_A": 2.263, "bader_charge_e": 2.21}, "Hf": {"coordination": 6.4, "bond_A": 2.115, "bader_charge_e": 2.71}, "Zr": {"coordination": 6.4, "bond_A": 2.129, "bader_charge_e": 2.68}, "O": {"coordination": 3.3, "bond_A": 2.13, "bader_charge_e": -1.35}}, "mean_stress_in_the_plane_GPa": 0.1, "rms_shift_from_the_pure_phase_A": 0.41, "share_of_Hf_and_Zr_with_eight_bonds_of_those_that_vacancies_allow": 0.0}, "r²SCAN": {"a_b_c_A": [5.382, 5.167, 5.169], "angles_deg": [90.1, 80.9, 90.0]}, "gap_eV": {"r²SCAN+rVV10": 4.5, "r²SCAN": 4.57, "HSE06": 5.63}, "last_filled_and_first_empty_levels'_shifts_from_the_polar_phase_eV": {"HSE06": [-0.07, 0.68]}, "lowest_sites_found": [{"what": "anion vacancy", "bonded_sites": ["Hf", "Zr", "Zr"], "nearest_dopant_A": 4.2}]}, "best-oriented polar": {"search": "PET-MAD relaxed 18 starts, of which 18 kept this phase, and r²SCAN+rVV10 refined 2.", "r²SCAN+rVV10": {"a_b_c_A": [5.366, 5.156, 4.995], "angles_deg": [89.6, 90.2, 90.0], "volume_per_cation_site_A3": 34.55, "by_element": {"Er": {"coordination": 6.3, "bond_A": 2.261, "bader_charge_e": 2.21}, "Hf": {"coordination": 6.6, "bond_A": 2.139, "bader_charge_e": 2.73}, "Zr": {"coordination": 6.5, "bond_A": 2.148, "bader_charge_e": 2.69}, "O": {"coordination": 3.3, "bond_A": 2.148, "bader_charge_e": -1.36}}, "mean_stress_in_the_plane_GPa": 5.8}, "r²SCAN": {"a_b_c_A": [5.382, 5.167, 5.011], "angles_deg": [89.6, 90.2, 90.0]}, "PBEsol": {"a_b_c_A": [5.357, 5.15, 4.988], "angles_deg": [89.6, 90.2, 90.0]}, "LDA": {"a_b_c_A": [5.31, 5.111, 4.945], "angles_deg": [89.6, 90.2, 90.0]}, "gap_eV": {"r²SCAN+rVV10": 3.82, "r²SCAN": 3.9, "PBEsol": 3.44, "LDA": 3.4, "HSE06": 4.94}, "last_filled_and_first_empty_levels'_shifts_from_the_polar_phase_eV": {"HSE06": [-0.02, 0.05]}}, "non-polar orthorhombic (Pbcn)": {"not_found": "It wasn't found without stress, so it wasn't tried as a film."}}, "r²SCAN+rVV10_structure_of_the_polar_phase": {"cell_A": [[10.732, 0.0, 0.0], [0.0, 10.311, 0.0], [-0.006, 0.059, 10.06]], "fractional_positions": {"Er": "0.0115 0.0052 0.0014; 0.2322 0.5174 0.2576", "Hf": "0.0146 0.0090 0.4990; 0.9812 0.2430 0.7505; 0.0161 0.5070 0.5037; 0.9845 0.7430 0.2495; 0.2644 0.2418 0.5005; 0.2665 0.7447 0.5027; 0.5014 0.2370 0.2581; 0.4860 0.2429 0.7507; 0.5139 0.5085 0.9969; 0.5129 0.5107 0.4960; 0.4844 0.7439 0.2490; 0.7343 0.0081 0.7523; 0.7648 0.2438 0.0006; 0.7667 0.2427 0.5019; 0.7667 0.7398 0.9969", "Zr": "0.9833 0.2457 0.2511; 0.0136 0.5080 0.0001; 0.9835 0.7415 0.7504; 0.2329 0.0083 0.2539; 0.2330 0.0042 0.7440; 0.2588 0.2315 0.9804; 0.2360 0.5066 0.7505; 0.2645 0.7432 0.9989; 0.5155 0.0074 0.0023; 0.5162 0.0053 0.5024; 0.4861 0.7419 0.7504; 0.7408 0.0064 0.2498; 0.7339 0.5109 0.2502; 0.7331 0.5065 0.7482; 0.7667 0.7443 0.5003", "O": "0.1464 0.1485 0.1263; 0.1116 0.1432 0.3746; 0.1367 0.1408 0.6204; 0.1175 0.1476 0.8663; 0.0693 0.4042 0.1743; 0.1738 0.4032 0.4385; 0.0645 0.4088 0.6833; 0.1861 0.4093 0.9355; 0.1290 0.6546 0.1226; 0.1103 0.6459 0.3790; 0.1408 0.6399 0.6243; 0.1119 0.6363 0.8724; 0.0710 0.9096 0.1936; 0.1856 0.9128 0.4355; 0.0657 0.9074 0.6758; 0.1865 0.9035 0.9191; 0.3910 0.1427 0.1216; 0.3665 0.1139 0.3723; 0.3905 0.1131 0.6222; 0.3641 0.1023 0.8703; 0.4170 0.3559 0.4027; 0.3165 0.3394 0.6762; 0.4263 0.3458 0.9239; 0.3898 0.6108 0.1235; 0.3682 0.6215 0.3800; 0.3882 0.6071 0.6257; 0.3630 0.6099 0.8746; 0.3227 0.8507 0.1729; 0.4326 0.8477 0.4249; 0.3208 0.8422 0.6747; 0.4363 0.8423 0.9274; 0.6413 0.1422 0.1286; 0.6178 0.1414 0.3805; 0.6403 0.1427 0.6289; 0.6094 0.1423 0.8781; 0.5542 0.4054 0.1712; 0.6729 0.4022 0.4222; 0.5640 0.4047 0.6699; 0.6769 0.4055 0.9243; 0.6363 0.6416 0.1238; 0.6112 0.6421 0.3732; 0.6363 0.6391 0.6220; 0.6135 0.6415 0.8739; 0.5678 0.9120 0.1807; 0.6834 0.9076 0.4274; 0.5685 0.9083 0.6786; 0.6823 0.9091 0.9292; 0.8833 0.1181 0.1298; 0.8630 0.1095 0.3789; 0.8889 0.1091 0.6252; 0.8559 0.1148 0.8718; 0.8133 0.3489 0.1744; 0.9262 0.3467 0.4274; 0.8168 0.3431 0.6753; 0.9315 0.3410 0.9273; 0.8852 0.6100 0.1241; 0.8615 0.6096 0.3740; 0.8879 0.6091 0.6242; 0.8593 0.6018 0.8741; 0.8206 0.8444 0.1721; 0.9320 0.8444 0.4267; 0.8156 0.8438 0.6773; 0.9275 0.8296 0.9234"}}, "notes_on_the_results": {"doubts": ["The cell that is listed as tetragonal is so only on average. It has distorted with the cell's own period, and only 0% of the Hf and Zr that could have eight bonds keep them. An undistorted tetragonal phase would lie higher.", "In PBEsol, the tetragonal phase distorted past our own limits for counting it as that phase. It ended 0.43 Å rms from the pure tetragonal phase, with 8 atoms over 0.7 Å from its sites, and 28% of the way to the antipolar phase.", "In LDA, the tetragonal phase distorted past our own limits for counting it as that phase. It ended 0.42 Å rms from the pure tetragonal phase, with 8 atoms over 0.7 Å from its sites, and 27% of the way to the antipolar phase."]}, "run_times": ["one phase's search with PET-MAD, and its r²SCAN+rVV10 relaxations in our DFT code, 10 runs (95 atoms): 553 to 2,681 s each on 8 vCPUs (AMD EPYC).", "tighter r²SCAN+rVV10 relaxations of the phases in our DFT code, 6 runs (95 atoms): 59 to 115 s each on 8 vCPUs (AMD EPYC 9755, Intel Xeon, Intel Xeon 6975P-C).", "one phase's r²SCAN+rVV10 relaxations in our DFT code as a clamped film, with starts and steps from PET-MAD, 5 runs (95 atoms): 152 to 628 s each on 8 vCPUs (AMD EPYC 9755, Intel Xeon).", "r²SCAN+rVV10 single points in our DFT code, with a search for lower electronic states and Bader charges (95 atoms): 2,108 s on 8 vCPUs (AMD EPYC 9755).", "the phases, bands and saddle relaxed again in r²SCAN, in our DFT code, with steps from PET-MAD (95 atoms): 3,384 s on 8 vCPUs (AMD EPYC 9755).", "tighter r²SCAN relaxations of the phases in our DFT code (95 atoms): 375 s on 8 vCPUs (AMD EPYC 9755).", "r²SCAN single points in our DFT code, with a search for lower electronic states (95 atoms): 1,381 s on 8 vCPUs (AMD EPYC 9755).", "the phases, bands and saddle relaxed again in PBEsol, in our DFT code, with steps from PET-MAD (95 atoms): 5,243 s on 8 vCPUs (AMD EPYC 9755).", "tighter PBEsol relaxations of the phases in our DFT code (95 atoms): 179 s on 8 vCPUs (AMD EPYC 9755).", "PBEsol single points in our DFT code, with a search for lower electronic states (95 atoms): 470 s on 8 vCPUs (AMD EPYC 9755).", "the phases, bands and saddle relaxed again in LDA, in our DFT code, with steps from PET-MAD (95 atoms): 4,575 s on 8 vCPUs (AMD EPYC 9755).", "tighter LDA relaxations of the phases in our DFT code (95 atoms): 213 s on 8 vCPUs (AMD EPYC 9755).", "LDA single points in our DFT code, with a search for lower electronic states (95 atoms): 506 s on 8 vCPUs (AMD EPYC 9755).", "HSE06 single points in our DFT code, with a search for lower electronic states, 3 runs (95 atoms): 15 to 79 s each on one H100."]}